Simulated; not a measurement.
{"formula": "AgPtO2", "space_group": "P2/m", "property": "refractive index and optical absorption", "method": {"name": "r²SCAN by independent particles, moved to HSE06's gap, without excitons, local fields, phonons or spin–orbit coupling", "program": "dft", "known_error": "In our tests on 54 crystals with direct gaps over 1.2 eV, it missed the refractive index measured below the gap by 3% on average, while Abbe numbers were about a quarter too high, and absorption near the edge was often only half the measured."}, "notes": ["If p, d or f levels of Pt form a band edge, spin–orbit coupling mixes them, which can brighten a weak or forbidden transition, though not one that parity forbids, and can shrink the spread between polarisations.", "The onsets share the error of HSE06's gap. We have no test on such crystals, and in our tests on nine compounds of Pd, Pt or Ir without moments, none an oxide, fluoride or chloride, HSE06 missed the measured gap by 0.3 eV on average, either way.", "Coordinates of k are in the reciprocal axes of the conventional cell.", "The remaining notes are on the crystal's structure and ground state.", "r²SCAN puts Cu's and Ag's filled d levels too high, so such a compound's gap is typically 0.8 to 1.5 eV too narrow, and can close."], "caution": "Some of these results are doubtful; see the notes after them.", "values": {"refractive_index_at_long_wavelengths": 2.81, "electronic_permittivity": 7.9, "refractive_index_at_589_nm": 3.27, "refractive_index_at_589_nm_by_polarisation": {"nearly perpendicular to the bc plane": 3.16, "along b": 3.17, "at 5° from c": 3.47}, "birefringence_at_long_wavelengths": 0.192, "birefringence_at_589_nm": 0.309, "abbe_number": null, "onset_of_direct_absorption_at_1_per_μm_eV": 1.96, "onset_above_band_gap_eV": 0.3, "onset_of_direct_absorption_at_10_per_μm_eV": 2.6, "direct_absorption_at_589_nm_per_μm": 3.8, "efficiency_of_an_ideal_solar_cell_0.5_μm_thick_by_direct_absorption_percent": 19.2}, "structure": {"cell": {"a": 6.244, "b": 3.091, "c": 6.358, "beta": 117.71}, "sites": [["Ag", "1a", 0, 0, 0], ["Ag", "1c", 0, 0, 0.5], ["Pt", "1d", 0.5, 0, 0], ["Pt", "1h", 0.5, 0.5, 0.5], ["O", "2m", 0.2666, 0, 0.3667], ["O", "2n", 0.4119, 0.5, 0.769]], "relaxed_in": "r²SCAN", "starting_structure": "a calculated one from the Materials Project"}, "ground_state": {"method": "r²SCAN", "program": "dft", "energy_above_hull_meV_per_atom": 23, "magnetic_order": "none"}, "notes_on_the_results": {"notes": ["Every transition is moved up by 0.90 eV, which makes the least direct gap 1.93 eV, as in HSE06. The band gap in HSE06 is 1.66 eV, and without phonons nothing is absorbed between the two.", "The transition across r²SCAN's least direct gap, at the zone-boundary point k = (0.5, 0, −0.5), is weak: its Kane energy 2|p|²/m is 0.18 eV, as a mean over polarisations. No transition at that point up to 3.0 eV higher has a mean Kane energy of 1 eV.", "Some polarisation reaches 1 per μm at 1.93 eV, and at 2.05 eV all of them do, a spread of 0.12 eV. The first polarisation lies along c and the last nearly perpendicular to the bc plane, 86° apart.", "Up to 9 eV, the mean ε₂, smoothed, has peaks of 9.6 at 3.1 eV and 6.7 at 7.0 eV.", "Light of 589 nm lies above the direct gap, so the index there is the real part of a complex one, which we haven't tested and which can change fast with the wavelength. The mean index rises by 0.3230 from 656 to 486 nm, for an Abbe number of 7.0, which doesn't count, since the crystal absorbs at or near those wavelengths.", "Sunlight (AM1.5G) offers 23.8 mA/cm² above the band gap of 1.66 eV, of which a film 500 nm thick on a mirror, with no reflection at its front, absorbs 15.5 by direct transitions. With only the radiative loss of a perfect absorber with that gap, a film's efficiency would be 19.2%.", "Spin–orbit coupling, which is left out, narrows the least direct gap by 0.05 eV, and may move the onsets by as much.", "The remaining notes are on the crystal's structure and ground state.", "Learned potentials relaxed some other structures of this formula and put them higher, and DFT didn't calculate them, so one may still be lower."]}, "run_times": {"this_property": ["HSE06 single point with band energies (8 atoms, 150 k-points, bands at 8 k-points): 33 s on 16 vCPUs (Intel Xeon).", "r²SCAN single point with independent-particle optics, 2 runs (8 atoms, 288 k-points): 23 s (1 k-point for the optics, 21 empty bands) and 8.9 min (35 empty bands) on 4 vCPUs (AMD EPYC).", "Together these used 46 vCPU-minutes."]}}